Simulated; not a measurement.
{"formula": "TmCo2Ge2", "space_group": "I4/mmm", "property": "optical response and colour of a metal", "method": {"name": "r²SCAN", "program": "our DFT code", "known_error": "In our tests on 21 metals, its reflectance near 633 nm missed the measured one by 4 percentage points in the median, but by 19 to 28 in copper, TiN and AuAl₂, and in an earlier test by 38 in VN."}, "notes": ["The spectrum is that of independent particles, without local fields or spin–orbit coupling. The free electrons' damping isn't calculated, but taken as 0.1 eV. The transitions between bands are smeared by 0.1 eV, and their lifetimes, which would smooth peaks and dips, are left out.", "A reflectance is a flat surface's at normal incidence, and the colour is that of its mirror reflection in daylight. They and ε are means over polarisations. The film is free-standing and has that mean ε, and the sunlight is AM1.5G. The sphere is far smaller than the wavelength, and a value for a range is a mean over photon energy. The dip is the lowest clear local minimum from 390 to 750 nm, and its place is only rough.", "These are the figures of the magnetic order that is given, and can change much with that order. The plasma energy and colour can be far off if the moments are false. The 4f electrons of Tm are held in the core, so every transition from or to them is missing.", "The lowest plasmon is taken as the first energy at which ε₁ rises through zero with an ε₂ under 2, or under 5 if that zero is sharp. The strongest peak of energy loss can lie far higher. Over 8 eV ε₁ often grazes zero, so the plasmon can be many eV wide, and another zero could have counted. Its energy hasn't been tested against measurement.", "The remaining notes are on the crystal's structure and ground state.", "Tm is calculated as trivalent, with its 4f electrons held in the core, so their moment and levels are left out. Its PAW file is pslibrary's, regenerated with an added f projector that was set by agreement with VASP."], "caution": "The crystal's structure or ground state is in some doubt; see the notes after the results.", "values": {"unscreened_plasma_energy_of_free_electrons_eV": 3.13, "least_unscreened_plasma_energy_over_polarisations_eV": 3.03, "polarisation_of_plasmon_and_onset": "none, as they are those of the mean ε", "lowest_plasmon_eV": 17.4, "interband_onset_eV": null, "reflectance_percent": {"450 nm": 45, "550 nm": 41, "633 nm": 47, "650 nm": 48}, "permittivity_at_633_nm": {"ε1": -0.12, "ε2": 14}, "dip_in_reflectance": {"wavelength_nm": 550, "reflectance_percent": 41}, "interband_ε2": {"0.5 eV": 74, "0.75 eV": 39, "1 eV": 31, "1.25 eV": 28, "1.5 eV": 20, "2 eV": 13, "3 eV": 12, "5 eV": 8.4}, "plasmonic_quality_−ε1/ε2_at_633_nm": 0.01, "colour_CIELAB": {"L*": 71, "a*": 4, "b*": -2, "C*": 4}, "sunlight_absorbed_by_an_opaque_piece_percent": 47, "daylight_through_a_10_nm_film_percent": 35, "width_of_hyperbolic_range_eV": 0.0, "absorption_of_a_small_sphere_in_water_um2_per_um3": {"400 to 700 nm": 17, "700 to 1350 nm": 6.3}, "mean_interband_ε2_from_800_to_2500_nm": 34}, "structure": {"cell": {"a": 3.911, "c": 10.004}, "sites": [["Tm", "2a", 0, 0, 0], ["Co", "4d", 0, 0.5, 0.25], ["Ge", "4e", 0, 0, 0.374]], "relaxed_in": "r²SCAN", "starting_structure": "a calculated one from the Materials Project"}, "ground_state": {"method": "r²SCAN", "program": "our DFT code", "energy_above_hull_meV_per_atom": 0, "magnetic_order_without_4f_moments": "antiferromagnetic"}, "notes_on_the_results": {"notes": ["The free electrons' plasma energy is 3.13 eV (3.2 across c and 3.0 along c). The mean ε₁ first rises through zero at 1.98 eV, but with an ε₂ of 14 that is too damped to count as a plasmon. The lowest zero that is sharp, or has little loss, is the plasmon at 17.40 eV.", "Up to 8 eV, the mean ε₂ of the transitions between bands has local peaks of 15 at 2.6 eV and 10 at 6.1 eV. It is already over 1 at 0.3 eV, the lowest energy that is looked at, so no onset is given. A clear window, in which it stays under 1 just above the plasmon, is looked for only where the plasmon lies under 5 eV.", "At 633 nm, by axis, ε is −0.34 + 16i across c and 0.32 + 9.3i along c. Depending on the polarisation, it reflects 50% across c and 40% along c, a contrast of 10 points.", "The absorption of a small sphere of it in water has no strong, clear peak between 0.5 and 5 eV, but rises to 44 μm² per μm³ by 5 eV. The sphere's plasmon needs ε₁ near −3.5 and a small ε₂.", "From 0.52 eV to 1.30 eV, ε₁ is negative for one polarisation and positive for another, and that is the widest of several such stretches. But to count as hyperbolic it has to be larger in size than ε₂ in both, and no such range is 0.05 eV wide. Within that stretch it comes nearest at 0.84 eV, where ε is 15 + 33i across c and −43 + 42i along c.", "The remaining notes are on the crystal's structure and ground state.", "DFT often gives a metal weak moments, outside its 4f shells, that the real one lacks, so this one's may not be real."]}, "run_times": {"this_property": ["Our DFT code, r²SCAN single point with independent-particle optics (10 atoms, 600 k-points, 77 empty bands, spin-polarised): 17 min on 16 vCPUs (AMD EPYC)."]}}